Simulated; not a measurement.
{"formula": "LuScO3", "space_group": "P6_3/mmc", "property": "refractive index and optical absorption", "method": {"name": "r²SCAN by independent particles, moved to HSE06's gap, without excitons, local fields, phonons or spin–orbit coupling", "program": "dft", "known_error": "In our tests on 54 crystals with direct gaps over 1.2 eV, it missed the refractive index measured below the gap by 3% on average, while Abbe numbers were about a quarter too high, and absorption near the edge was often only half the measured."}, "notes": ["r²SCAN puts lutetium's filled 4f level too high, so it may form the valence top here or mix into it, where a real crystal's doesn't.", "The remaining notes are on the crystal's structure and ground state.", "The gap in r²SCAN is typically 20 to 30% too narrow, by our tests."], "caution": "The crystal's structure or ground state is in some doubt; see the notes after the results.", "values": {"refractive_index_at_long_wavelengths": 1.94, "electronic_permittivity": 3.76, "refractive_index_at_589_nm": 1.97, "refractive_index_at_589_nm_by_polarisation": {"across c": 1.97, "along c": 1.96}, "birefringence_at_long_wavelengths": 0.013, "birefringence_at_589_nm": 0.012, "abbe_number": 45, "onset_of_direct_absorption_at_1_per_μm_eV": 5.72, "onset_above_band_gap_eV": 0.93, "onset_of_direct_absorption_at_10_per_μm_eV": 6.86, "direct_absorption_at_589_nm_per_μm": 0, "efficiency_of_an_ideal_solar_cell_0.5_μm_thick_by_direct_absorption_percent": 0.0}, "structure": {"cell": {"a": 3.508, "c": 12.288}, "sites": [["Lu", "2a", 0, 0, 0], ["Sc", "2c", "1/3", "2/3", 0.25], ["O", "2b", 0, 0, 0.25], ["O", "4f", "1/3", "2/3", 0.0816]], "relaxed_in": "r²SCAN", "starting_structure": "a calculated one from the Alexandria database"}, "ground_state": {"method": "r²SCAN", "program": "dft", "energy_above_hull_meV_per_atom": 59, "magnetic_order": "none"}, "notes_on_the_results": {"notes": ["Every transition is moved up by 1.29 eV, which makes the least direct gap 4.81 eV, as in HSE06. That is also its band gap, to within 0.02 eV.", "The transition across r²SCAN's least direct gap, at K, is forbidden or nearly so: its Kane energy 2|p|²/m is under 0.01 eV. The first transition at that point whose mean Kane energy is 1 eV or more lies 2.87 eV higher.", "Direct absorption that is under 1 per μm, but can still matter in a thick piece, begins at the least direct gap of 4.81 eV.", "Some polarisation reaches 1 per μm at 5.60 eV, and at 5.79 eV all of them do, a spread of 0.19 eV. By axis, it is first reached at 5.79 eV across c and 5.60 eV along c.", "Up to 12 eV, the mean ε₂, smoothed, has peaks of 6.2 at 8.5 eV and 6.0 at 9.6 eV.", "The onsets share the error of HSE06's gap. In our tests on crystals other than halides to which it gave 4 to 6 eV, HSE06 missed 14 measured band gaps by 0.4 eV on average, nearly always too narrow, and 28 edges of absorption by as much, either way.", "The remaining notes are on the crystal's structure and ground state.", "Another structure of this formula, one from the Materials Project in space group Pnma, lies 16 meV per atom below the crystal."]}, "run_times": {"this_property": ["HSE06 single point with band energies (10 atoms, 54 k-points, bands at 1 k-point): 16 s on 16 vCPUs (AMD EPYC).", "r²SCAN single point with independent-particle optics, 2 runs (10 atoms, 192 k-points): 13 s (1 k-point for the optics, 38 empty bands) and 4.3 min (50 empty bands) on 4 vCPUs (AMD EPYC).", "Together these used 22 vCPU-minutes."]}}